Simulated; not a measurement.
{"formula": "BaAgS5", "space_group": "C2/c", "property": "electric field gradients and quadrupole couplings", "method": {"name": "r²SCAN+rVV10", "program": "dft", "known_error": "In our tests on 74 crystals, 83 quadrupole couplings of various elements lay typically 10% from the measured ones, and within 25% four times in five, though small ones can be far off."}, "notes": ["The gradients are for atoms at rest. Vzz is the tensor's principal value of largest size. A coupling is the size of eQVzz/h, for the isotope's tabulated quadrupole moment Q (Stone, IAEA, INDC(NDS)-0833, 2021). A site's number counts its element's sites in the structure's order.", "The remaining notes are on the crystal's structure and ground state.", "r²SCAN+rVV10 puts Cu's and Ag's filled d levels too high, so such a compound's gap is typically 0.6 to 1.1 eV too narrow, and can close."], "caution": "Some of these results are doubtful; see the notes after them.", "values": {"sites": {"Ag": {"Vzz_1e21_V_per_m2": -19.0, "asymmetry": 0.2}, "Ba": {"Vzz_1e21_V_per_m2": -4.5, "asymmetry": 0.96, "isotope": "137Ba", "quadrupole_coupling_size_MHz": 25.7, "highest_NQR_line_MHz": 14.7}, "S1": {"Vzz_1e21_V_per_m2": 14.0, "asymmetry": 0.74, "Vzz_axis": "at 35° to its shortest bond (to S)", "isotope": "33S", "quadrupole_coupling_size_MHz": 23.4, "highest_NQR_line_MHz": 12.7}, "S2": {"Vzz_1e21_V_per_m2": 24.9, "asymmetry": 0.28, "Vzz_axis": "towards a neighbouring S", "isotope": "33S", "quadrupole_coupling_size_MHz": 41.7, "highest_NQR_line_MHz": 21.1}, "S3": {"Vzz_1e21_V_per_m2": 23.3, "asymmetry": 0.55, "Vzz_axis": "towards a neighbouring S", "isotope": "33S", "quadrupole_coupling_size_MHz": 39.1, "highest_NQR_line_MHz": 20.5}}}, "structure": {"cell": {"a": 8.508, "b": 7.474, "c": 11.29, "beta": 109.5}, "sites": [["Ag", "4c", 0.25, 0.25, 0], ["Ba", "4e", 0, 0.15, 0.25], ["S", "4e", 0, 0.674, 0.25], ["S", "8f", 0.1104, 0.4793, 0.6524], ["S", "8f", 0.1282, 0.022, 0.5378]], "relaxed_in": "r²SCAN+rVV10", "starting_structure": "a calculated one from the Alexandria database"}, "ground_state": {"method": "r²SCAN+rVV10", "program": "dft", "energy_above_hull_meV_per_atom": 113, "magnetic_order": "none"}, "notes_on_the_results": {"notes": ["By Löwdin's projections, S1's p orbital along the axis of Vzz holds 1.04 electrons, and the two across it 1.48 each on average; S2's p orbital along the axis of Vzz holds 1.04 electrons, and the two across it 1.70 each on average; S3's p orbital along the axis of Vzz holds 1.07 electrons, and the two across it 1.69 each on average. These counts move charge from anions to cations, so they compare only between sites with like neighbours, and to about 0.03 electron. In our tests such counts followed large changes of a gradient, but not always those of about 10%.", "At Ag and Ba, a coarser mesh of k-points may change the gradient by up to a quarter, or by 0.04 × 10²¹ V/m² where it is small.", "Where the asymmetry is near 1, Vzz's sign and axis say little."]}, "run_times": {"this_property": ["r²SCAN+rVV10 single point with electric field gradients, 2 runs (14 atoms): 10 s (300 k-points) and 20 s (588 k-points) on 16 vCPUs (AMD EPYC).", "r²SCAN+rVV10 single point (14 atoms, 300 k-points): 17 s on 16 vCPUs (AMD EPYC).", "Together these used 13 vCPU-minutes."]}}